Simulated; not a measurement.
{"formula": "Sc5Mg4Cu", "space_group": "P4/mmm", "property": "magnetic ground state among collinear orders", "method": {"name": "r²SCAN", "program": "dft", "known_error": "On metals with no moment on V to Ni or in an f shell in our tests, it told rightly whether a magnet has a net moment or is an antiferromagnet in 4 of 7, gave moments to 7 of 18 that have no magnetic order, and made weak magnets' moments several times too large. Its competing phases and elements may have used any of our builds. Put on one zero, their energies agreed within 0.13 meV per atom in nine of ten, but about one magnetic run in fifty ended in another state."}, "notes": ["The moments are spins alone, and a site's is that within a sphere whose radius is about 0.4 of its atom's shortest bond.", "A label such as Sc1 counts that element's sites, in the structure's order.", "The polarisation is averaged over about 0.1 eV."], "caution": "Some of these results are doubtful; see the notes after them.", "values": {"magnetic_order": "ferromagnetic", "kind_of_order_is_decided_in_this_method": false, "net_moment_μB_per_formula_unit": 1.19, "magnetisation_T": 0.063, "site_moments_μB": {"Sc1": 0.2, "Sc2": 0.24}, "spin_polarisation_at_fermi_level_percent": 21, "list_of_orders": [{"order": "spins opposed in none of the Sc1–Sc1 pairs at 3.41 Å, none of the Sc1–Sc2 pairs at 3.95 Å and all of the Sc2–Sc2 pairs at 11.05 Å", "energy_meV_per_magnetic_atom": -0.9}, {"order": "parallel spins", "energy_meV_per_magnetic_atom": 0}, {"order": "spins opposed in none of the Sc1–Sc1 pairs at 3.41 Å, half of the Sc1–Sc2 pairs at 3.95 Å and all of the Sc2–Sc2 pairs at 11.05 Å", "energy_meV_per_magnetic_atom": 1.0}]}, "structure": {"cell": {"a": 3.406, "c": 18.941}, "sites": [["Sc", "1a", 0, 0, 0], ["Sc", "2g", 0, 0, 0.2084], ["Sc", "2g", 0, 0, 0.4201], ["Mg", "2h", 0.5, 0.5, 0.1041], ["Mg", "2h", 0.5, 0.5, 0.3122], ["Cu", "1d", 0.5, 0.5, 0.5]], "relaxed_in": "r²SCAN", "starting_structure": "a calculated one from the Alexandria database"}, "ground_state": {"method": "r²SCAN", "program": "dft", "energy_above_hull_meV_per_atom": 17}, "notes_on_the_results": {"notes": ["By their coarse meshes of k-points, the list's energies can be several meV off.", "The magnetic order is undecided, since the lowest states are too close to rank with confidence. One of them has opposed spins and no net moment, and the values are for another. DFT often gives a metal weak moments that the real one lacks, so this one's may not be real.", "No state is clearly lower than this one, of those found from 19 collinear starts. The list's distances and energies, per magnetic atom, are from rougher runs with fewer k-points, on the structure relaxed from parallel spins. With the full k-points, and relaxed only where that promised a gain, the best other state lies 0.2 meV per magnetic atom lower. That is so slight that parallel spins are shown by convention. The list leaves out further states, from +1.1 up. The atoms that count as magnetic here are 3/5 of the Sc."]}}